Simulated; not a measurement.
{"formula": "IrO2", "space_group": "P4_2/mnm", "property": "dilute substitutional solute", "of": {"solute": "Cr"}, "method": {"name": "r²SCAN supercell, relaxed in a fixed cell and corrected for its strain", "program": "dft", "known_error": "In pure non-magnetic metals, plain r²SCAN missed 22 measured heats of solution by 0.13 eV on average and up to 0.5, 32 changes of volume by 0.6 Å³ and up to 3.8, with transition metals' the worst, and 18 bindings with a vacancy by 0.07 eV and up to 0.2, and all three heats at saturation were 0.3 to 0.7 eV too high; no compound was checked."}, "notes": ["One atom of Cr took the place of one of Ir or O in a supercell of 72 atoms that repeats every 9.5 Å, and the atoms were relaxed in the fixed cell. Each of two unlike sites was calculated.", "No site between the atoms was calculated. Each relaxation kept its starting symmetry, so a lower form with less would have been missed. Zero-point motion and the entropy of vibrations are left out.", "The values leave out spin–orbit coupling."], "structure": {"cell": {"a": 4.487, "c": 3.162}, "sites": [["Ir", "2a", 0, 0, 0], ["O", "4f", 0.3087, 0.3087, 0]], "relaxed_in": "r²SCAN", "starting_structure": "a measured one from the Crystallography Open Database"}, "values": {"replaces": "Ir", "heat_of_solution_from_its_element_eV": -4.45, "chemical_potential_of_the_replaced_atom_for_that_heat_from_its_element_eV": -0.65, "heat_of_solution_at_saturation_eV": 0.06, "change_of_volume_Å3_per_solute_atom": -2.8, "solute_moment_μB": 2.2}, "ground_state": {"method": "r²SCAN", "program": "dft", "energy_above_hull_meV_per_atom": 0, "magnetic_order": "none"}, "notes_on_the_results": {"notes": ["Its heat of solution on Ir is −4.45 eV, counted from antiferromagnetic bcc Cr (space group Im-3m), so dissolving it gives off heat. That is for the growth of the host that favours the solute most, with a chemical potential, counted from the element at 0 K, of −0.65 eV for Ir, in equilibrium with O₂ gas at 1000 K and 1 bar. It would be 3.12 eV on O, in the growth that favours each. At saturation the heat on Ir is 0.06 eV, with chemical potentials, counted from the elements at 0 K, of −4.51 eV for Cr and −0.65 eV for Ir, in equilibrium with solid CrIr₇O₁₆ from our own calculations. The higher that is, the less dissolves. r²SCAN puts the magnetic metal Cr too low in energy beside many of its compounds, so a heat that is counted from it may be some tenths of an eV too high, above all where the solute loses its moment.", "Relaxing moves the nearest atoms: 6 O by 0.02 Å inwards on average. By the cell's stress and the host's bulk modulus, each atom of Cr would shrink the crystal by 2.8 Å³, or 26% of a mean atom's volume. The Cr has a moment of 2.17 μB. A real solute's may fluctuate or be screened, which this calculation can't show, and its size and heat depend on it.", "The whole cell has a net moment of 1.2 μB."]}, "run_times": {"this_property": ["Choice of a supercell: 2 s on 16 vCPUs (AMD EPYC).", "r²SCAN single point, 7 runs: from 12 s (6 atoms, 2,160 k-points) to 7.0 min (72 atoms, 180 k-points, spin-polarised) on 16 vCPUs (AMD EPYC), summing to 18 min.", "r²SCAN relaxation in a fixed cell, 5 runs (72 atoms, 3×3×3 k-mesh): from 38 s (4 steps) to 3.0 min (13 steps) on 16 vCPUs (AMD EPYC), summing to 7.8 min.", "Together these used 6.8 vCPU-hours.", "Its runs, timed or not, include those on the perfect crystal, but not any shared ones behind its elements' energies and its competing phases."]}}